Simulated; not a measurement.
{"formula": "Ni6SnTe2", "space_group": "I4mm", "property": "electric field gradients and quadrupole couplings", "method": {"name": "r²SCAN", "program": "our DFT code", "known_error": "In our tests on 74 crystals, none a known magnet or with a U, 83 quadrupole couplings lay typically 10% from the measured ones, but small ones can be far off, and in four salts with nearly degenerate d orbitals Fe's Mössbauer splittings were mostly 1.6 to 3 times too large."}, "notes": ["The gradients are for atoms at rest. Vzz is the tensor's principal value of largest size. A coupling is the size of eQVzz/h, for the isotope's tabulated quadrupole moment Q (Stone, IAEA, INDC(NDS)-0833, 2021). A site's number counts its element's sites in the structure's order.", "Spin–orbit coupling is left out, which can move the gradients at and beside Sn and Te. In our tests it moved some heavy elements' by next to nothing, and Bi's in Bi₂Se₃ by over half.", "The gradient at Ni1, Ni2, Ni3 and Ni4 is less sure than the known error says. In our repeats of gradients over 0.3 × 10²¹ V/m² that passed our other checks, our DFT code's and VASP's sizes differed by over a quarter at 17 of 48 sites of Ni and 12 of 44 of Ir, against 4% of all others.", "The gradients are those of the magnetic state, whose order, uneven filling of the orbitals or slight distortion can give a site a gradient or an asymmetry that the structure's symmetry forbids. Where it makes a site's atoms differ, the largest is given. An NQR line leaves out the hyperfine field of that order, which would split it."], "caution": "Some of these results are doubtful; see the notes after them.", "values": {"sites": {"Ni1": {"Vzz_1e21_V_per_m2": -2.92, "asymmetry": 0.0, "Vzz_axis": "along c", "isotope": "61Ni", "quadrupole_coupling_size_MHz": 11.4, "highest_NQR_line_MHz": 5.71}, "Ni2": {"Vzz_1e21_V_per_m2": -3.2, "asymmetry": 0.0, "Vzz_axis": "along c (towards a neighbouring Te)", "isotope": "61Ni", "quadrupole_coupling_size_MHz": 12.6, "highest_NQR_line_MHz": 6.28}, "Ni3": {"Vzz_1e21_V_per_m2": -1.88, "asymmetry": 0.71, "Vzz_axis": "at right angles to c", "isotope": "61Ni", "quadrupole_coupling_size_MHz": 7.38, "highest_NQR_line_MHz": 3.99}, "Ni4": {"Vzz_1e21_V_per_m2": 2.16, "asymmetry": 0.95, "Vzz_axis": "along c", "isotope": "61Ni", "quadrupole_coupling_size_MHz": 8.47, "highest_NQR_line_MHz": 4.83}, "Sn": {"Vzz_1e21_V_per_m2": -2.81, "asymmetry": 0.0}, "Te1": {"Vzz_1e21_V_per_m2": -0.19, "asymmetry": 0.0}, "Te2": {"Vzz_1e21_V_per_m2": -9.17, "asymmetry": 0.0}}}, "structure": {"cell": {"a": 3.77, "c": 19.149}, "sites": [["Ni", "2a", 0, 0, 0], ["Ni", "2a", 0, 0, 0.307], ["Ni", "4b", 0, 0.5, 0.0929], ["Ni", "4b", 0, 0.5, 0.4053], ["Sn", "2a", 0, 0, 0.4984], ["Te", "2a", 0, 0, 0.1763], ["Te", "2a", 0, 0, 0.8161]], "relaxed_in": "r²SCAN", "starting_structure": "a calculated one from the Materials Project"}, "ground_state": {"method": "r²SCAN", "program": "our DFT code", "energy_above_hull_meV_per_atom": 38, "magnetic_order": "ferromagnetic", "kind_of_order_is_decided_in_this_method": false}, "notes_on_the_results": {"notes": ["By Löwdin's projections, Ni1's d orbitals hold 8.94 electrons, and dxy + dx²−y² − (dxz + dyz)/2 − dz² is −0.05, with z along the axis of Vzz; Ni2's d orbitals hold 9.01 electrons, and dxy + dx²−y² − (dxz + dyz)/2 − dz² is −0.03, with z along the axis of Vzz; Ni4's d orbitals hold 8.96 electrons, and dxy + dx²−y² − (dxz + dyz)/2 − dz² is +0.03, with z along the axis of Vzz. These counts move charge from anions to cations, so they compare only between sites with like neighbours, and to about 0.03 electron. A positive imbalance makes Vzz more positive, but uneven p orbitals, which aren't counted, often outweigh it.", "At Sn, Te1 and Te2, a coarser mesh of k-points may change the gradient by up to a quarter, or by 0.04 × 10²¹ V/m² where it is small.", "Where the asymmetry is near 1, Vzz's sign and axis say little.", "The remaining notes are on the crystal's structure and ground state.", "The magnetic order is undecided, since the lowest states are too close to rank with confidence. DFT often gives a metal weak moments that the real one lacks, so this one's may not be real."]}, "run_times": {"this_property": ["Our DFT code, r²SCAN single point with electric field gradients, 2 runs (9 atoms, spin-polarised): 2.7 min (1,600 k-points) and 4.1 min (3,125 k-points) on 16 vCPUs (AMD EPYC).", "Our DFT code, r²SCAN single point (9 atoms, 784 k-points, spin-polarised): 88 s on 16 vCPUs (AMD EPYC).", "Together these used 2.2 vCPU-hours."]}}